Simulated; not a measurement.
{"formula": "Cs2CeAs2O6", "space_group": "C2/m", "property": "Bader charges", "method": {"name": "r²SCAN+rVV10, with Bader's analysis of the density", "program": "our DFT code", "known_error": "In our tests on over 100 crystals, our DFT code's and VASP's mean charges of an element differed by 0.01 e in the median, and by about 0.3 e at most, in perchlorates, where our DFT code's match a calculation with all the electrons."}, "notes": ["A Bader charge is not an oxidation state: in a salt it's usually smaller, and in an alloy it also counts how the atoms share the space.", "Our own script averages the atoms' charges, and gives any maximum of the density on a bond between two like atoms of a non-metal or metalloid to those atoms.", "The remaining notes are on the crystal's structure and ground state.", "The gap in r²SCAN+rVV10 is typically 20 to 30% too narrow, by our tests."], "values": {"mean_charges_e": {"Cs": 0.85, "Ce": 2.43, "As": 1.71, "O": -1.26}, "mean_basin_volumes_Å3": {"Cs": 34.0, "Ce": 16.3, "As": 20.0, "O": 16.3}}, "structure": {"cell": {"a": 10.564, "b": 6.07, "c": 8.941, "beta": 127.65}, "sites": [["Cs", "4i", 0.2091, 0, 0.7548], ["Ce", "2a", 0, 0, 0], ["As", "4i", 0.4774, 0, 0.2785], ["O", "4i", 0.269, 0, 0.1614], ["O", "8j", 0.004, 0.2737, 0.8324]], "relaxed_in": "r²SCAN+rVV10", "starting_structure": "a calculated one from the Alexandria database"}, "ground_state": {"method": "r²SCAN+rVV10", "program": "our DFT code", "energy_above_hull_meV_per_atom": 55, "magnetic_order": "none"}, "notes_on_the_results": {"notes": ["The basins leave out 2% of the cell, where the density is under 0.001 electrons per bohr³."]}, "run_times": {"this_property": ["Our DFT code, r²SCAN+rVV10 single point with Bader charges (11 atoms, 180 k-points): 22 s on 16 vCPUs (Intel Xeon)."]}}